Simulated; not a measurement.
{"formula": "MgMn5Pd6", "space_group": "Cmmm", "property": "magnetic ground state among collinear orders", "method": {"name": "r²SCAN", "program": "dft", "known_error": "On metals of V to Ni other than oxides and halides in our tests, it told rightly whether a magnet has a net moment or is an antiferromagnet in 82 of 96, made strong magnets' net moments 14% too large on average, and gave moments to 13 of 22 that have no magnetic order. Its competing phases and elements may have used any of our builds. Put on one zero, their energies agreed within 0.13 meV per atom in nine of ten, but about one magnetic run in fifty ended in another state."}, "notes": ["The moments are spins alone, and a site's is that within a sphere whose radius is about 0.4 of its atom's shortest bond.", "A label such as Mn1 counts that element's sites, in the structure's order.", "Plain r²SCAN's moments in the antiferromagnetic metals that we tested were about right where the measured ones are large, but 1 to 2 μB too high where those are about 2 μB or less. Plain r²SCAN also gives moments, small or large, to many metals that have no magnetic order.", "r²SCAN's large moments on Mn made several metals' volumes over 5% too large in our tests."], "caution": "Some of these results are doubtful; see the notes after them.", "values": {"magnetic_order": "antiferromagnetic", "kind_of_order_is_decided_in_this_method": true, "net_moment_μB_per_formula_unit": 0.0, "site_moments_μB": {"Mg": [0.03, -0.03], "Mn1": [4.12, -4.12], "Mn2": [4.13, -4.13], "Mn3": [4.14, -4.14], "Pd1": [0.07, -0.07], "Pd2": [0.04, -0.04]}, "list_of_orders": [{"order": "the ground state's order (spins opposed in all of the Mn2–Mn2 pairs at 2.82 Å, all of the Mn1–Mn3 pairs at 2.88 Å and none of the Mn2–Mn3 pairs at 3.57 Å)", "energy_meV_per_magnetic_atom": -169}, {"order": "spins opposed in all of the Mn2–Mn2 pairs at 2.82 Å, half of the Mn1–Mn3 pairs at 2.88 Å and none of the Mn2–Mn3 pairs at 3.57 Å", "energy_meV_per_magnetic_atom": -109}, {"order": "spins opposed in all of the Mn2–Mn2 pairs at 2.82 Å, all of the Mn1–Mn3 pairs at 2.88 Å and all of the Mn2–Mn3 pairs at 3.57 Å", "energy_meV_per_magnetic_atom": -90}, {"order": "parallel spins", "energy_meV_per_magnetic_atom": 0}]}, "structure": {"cell": {"a": 4.084, "b": 12.269, "c": 7.133}, "sites": [["Mg", "2a", 0, 0, 0], ["Mn", "2d", 0, 0, 0.5], ["Mn", "4i", 0, 0.329, 0], ["Mn", "4j", 0, 0.3342, 0.5], ["Pd", "4l", 0, 0.5, 0.2495], ["Pd", "8n", 0, 0.1674, 0.2518]], "relaxed_in": "r²SCAN", "starting_structure": "a calculated one from the Alexandria database"}, "ground_state": {"method": "r²SCAN", "program": "dft", "energy_above_hull_meV_per_atom": 15}, "notes_on_the_results": {"notes": ["By their coarse meshes of k-points, the list's energies can be several meV off.", "The crystal's relaxation began in space group P2/m with 12 atoms in the primitive cell, and ended within 0.03 Å of the higher symmetry of space group Cmmm.", "Spins are opposed in all of the Mn2–Mn2 pairs at 2.82 Å and in all of the Mn1–Mn3 pairs at 2.88 Å. The spins form alternating (100) layers, 2.0 Å apart.", "This is the lowest state found from 38 collinear starts. The list's distances and energies, per Mn, are from rougher runs with fewer k-points, on one structure close to the final one. With the two compared states relaxed and with the full k-points, this state lies 124 meV per Mn below parallel spins. The list leaves out further states, from −61 up."]}}